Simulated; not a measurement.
{"formula": "Sr3PoSe2", "space_group": "P-3m1", "property": "Bader charges", "method": {"name": "r²SCAN+rVV10, with Bader's analysis of the density", "program": "our DFT code", "known_error": "In our tests on over 100 crystals, our DFT code's and VASP's mean charges of an element differed by 0.01 e in the median, and by about 0.3 e at most, in perchlorates, where our DFT code's match a calculation with all the electrons."}, "notes": ["A Bader charge is not an oxidation state: in a salt it's usually smaller, and in an alloy it also counts how the atoms share the space.", "Our own script averages the atoms' charges, and gives any maximum of the density on a bond between two like atoms of a non-metal or metalloid to those atoms.", "The values leave out spin–orbit coupling.", "The remaining notes are on the crystal's structure and ground state.", "Nearly all the compounds of Po from which the hull is built are copies of like elements' compounds, so a missing competing phase is likelier than usual.", "Without spin–orbit coupling, the gap in r²SCAN+rVV10 of a compound of Pb, Bi or Po can be far wider than the real one, as it is in PbTe and Bi₂Te₃.", "With spin–orbit coupling a gap in r²SCAN+rVV10 is usually too narrow, so it needn't be nearer the real one than the gap without."], "structure": {"cell": {"a": 4.539, "c": 11.173}, "sites": [["Sr", "1a", 0, 0, 0], ["Sr", "2d", "1/3", "2/3", 0.3147], ["Po", "1b", 0, 0, 0.5], ["Se", "2d", "1/3", "2/3", 0.8424]], "relaxed_in": "r²SCAN+rVV10", "starting_structure": "a guess, made by putting other elements into another crystal's structure, with its cell estimated from like compounds, by learned potentials and a fit to DFT's volumes"}, "values": {"mean_charges_e": {"Sr": 1.49, "Po": -1.42, "Se": -1.52}, "mean_basin_volumes_Å3": {"Sr": 20.1, "Po": 53.1, "Se": 42.9}}, "ground_state": {"method": "r²SCAN+rVV10", "program": "our DFT code", "energy_above_hull_meV_per_atom": 25, "magnetic_order": "none"}, "run_times": {"this_property": ["Our DFT code, r²SCAN+rVV10 single point with Bader charges (6 atoms, 243 k-points): 20 s on 4 vCPUs (Intel Xeon)."]}}